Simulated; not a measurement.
{"formula": "SrGa2P2", "space_group": "R-3m", "property": "band gap", "method": {"name": "HSE06, without phonons or spin–orbit coupling, but for the values that name the coupling", "program": "dft", "known_error": "In our tests on 27 semiconductors to which it gave under 1 eV, HSE06 missed the measured gap by 0.2 eV on average."}, "notes": ["Coordinates of k are in the reciprocal axes of the conventional cell."], "caution": "The crystal's structure or ground state is in some doubt; see the notes after the results.", "structure": {"cell": {"a": 3.919, "c": 25.236}, "sites": [["Sr", "3a", 0, 0, 0], ["Ga", "6c", 0, 0, 0.4518], ["P", "6c", 0, 0, 0.2523]], "relaxed_in": "r²SCAN", "starting_structure": "a calculated one, made by putting other elements into a structure from the Materials Project or the Crystallography Open Database and relaxing it with the learned potential PET-OMat"}, "values": {"band_gap_eV": 0.56, "gap_type": "indirect", "valence_top_at": "zone-boundary point k = (0, 0, 1.5)", "conduction_bottom_at": "zone-boundary point k = (0, 0.5, 1)", "least_direct_gap_eV": 0.96, "least_direct_gap_at": "zone-boundary point k = (0, 0, 1.5)", "band_gap_with_spin_orbit_eV": 0.56}, "ground_state": {"method": "r²SCAN", "program": "dft", "energy_above_hull_meV_per_atom": 12, "band_gap_eV": 0.3, "magnetic_order": "none"}, "notes_on_the_results": {"notes": ["Spin–orbit coupling doesn't change the gap in r²SCAN on this structure, and so is taken not to change HSE06's.", "The remaining notes are on the crystal's structure and ground state.", "The crystal lies 12 meV per atom above another structure of this formula, one built by analogy with a form of SrGa₂As₂, in space group P2/m."]}, "run_times": {"this_property": ["HSE06 single point with band energies, 2 runs (5 atoms, 196 k-points, bands at 3 k-points): 10 to 39 s each on 16 vCPUs.", "r²SCAN+SOC single point with band energies (5 atoms, 196 k-points, with a search for the band edges over many further k-points): 5 s on 16 vCPUs (AMD EPYC).", "Together these used 14 vCPU-minutes.", "Of these, the runs added for a study of the band edges with spin–orbit coupling (methods run: r²SCAN+SOC) used 80 vCPU-seconds.", "A calculation may also rest on runs that weren't added for it."]}}